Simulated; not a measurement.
{"formula": "BaSrPbO4", "space_group": "Cmcm", "property": "Bader charges", "method": {"name": "r²SCAN, with Bader's analysis of the density", "program": "our DFT code", "known_error": "In our tests on over 100 crystals, our DFT code's and VASP's mean charges of an element differed by 0.01 e in the median, and by about 0.3 e at most, in perchlorates, where our DFT code's match a calculation with all the electrons."}, "notes": ["A Bader charge is not an oxidation state: in a salt it's usually smaller, and in an alloy it also counts how the atoms share the space.", "Our own script averages the atoms' charges, and gives any maximum of the density on a bond between two like atoms of a non-metal or metalloid to those atoms.", "The values leave out spin–orbit coupling.", "The remaining notes are on the crystal's structure and ground state.", "The gap in r²SCAN is typically 20 to 30% too narrow, by our tests."], "values": {"mean_charges_e": {"Ba": 1.55, "Sr": 1.63, "Pb": 2.11, "O": -1.32}, "mean_basin_volumes_Å3": {"Ba": 24.2, "Sr": 18.6, "Pb": 12.8, "O": 15.8}}, "structure": {"cell": {"a": 6.059, "b": 12.954, "c": 6.065}, "sites": [["Ba", "4c", 0, 0.1032, 0.25], ["Sr", "4c", 0, 0.3922, 0.25], ["Pb", "4c", 0, 0.747, 0.25], ["O", "4c", 0, 0.5798, 0.25], ["O", "4c", 0, 0.9118, 0.25], ["O", "8d", 0.25, 0.25, 0]], "relaxed_in": "r²SCAN", "starting_structure": "a calculated one from the Alexandria database"}, "ground_state": {"method": "r²SCAN", "program": "our DFT code", "energy_above_hull_meV_per_atom": 54, "magnetic_order": "none"}, "run_times": {"this_property": ["Our DFT code, r²SCAN single point with Bader charges (14 atoms, 144 k-points): 27 s on 4 vCPUs (Intel Xeon)."]}}